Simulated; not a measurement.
{"material": "amorphous SiO₂/largely crystalline HfO₂ with an oxide layer of 75% Ho and 25% U", "family": "dipole layers between amorphous silica and largely crystalline hafnia", "design": {"dopant": "U", "codopant": "Ho", "share": 75}, "added_cations_1e14_per_cm2": {"Ho": 5.44, "U": 1.81}, "method": "Learned potentials made this structure. NEP89 quenched the two films, and PET-MAD relaxed them, and then, with every mass set to 25 u, melted the middle of the stack at 5000 K, held it at 3200 K for 4.5 ps, cooled it to 1400 K in 9 ps and then to 100 K, and relaxed it. r²SCAN in our DFT code at 500 eV (PAW, Γ point, dipole correction) then relaxed it for up to 12 steps, towards 0.12 eV/Å. Atoms tagged 0 stayed where the potentials put them, and those tagged 2 moved as one body. The undoped stacks' and crystalline oxides' values were calculated beforehand in our DFT code, with the same PAW files. A threshold shift is the vacuum step of a blank, which is the same stack with a layer of HfO₂, less this stack's. The learned potential is poor for open 4f shells, so it melted Y in place of Ho, and only the DFT relaxation tells the two apart. There Ho is trivalent, with its 4f electrons held in the core, so their levels are left out of the gap.", "check_against_measurements": "This method missed its check: for six elements, differences between mean shifts were 0.32 V off, where 0.25 was allowed and predicting no change gives 0.44. That supports a large change's direction, and not its size. The other quantities are unchecked. No measured shift was compared for Ho. No measured shift was compared for U.", "limits": "There is no silicon channel, gate metal or fixed charge, and the layer was put at the interface by hand. The potentials have no explicit long-range electrostatics. PET-MAD's energies favour large dipoles more than r²SCAN's do, so it probably exaggerates differences between layers. The slab's free faces can set its gap. The melt's height is fixed by an assumed volume for each oxide, which the added thickness mostly repeats.", "note": "This is one small glass. Its step scatters from glass to glass by 0.6 to 1.2 V, depending on the layer, so only the mean of many is a prediction. A state's shares are as our DFT code divides it among the atoms, and another division would give other shares.", "caution": "Some of these results are doubtful; see the notes after them.", "zero_of_the_shifts": "The blank only adds HfO₂ to HfO₂, which should shift nothing, yet its vacuum step lies 0.26 ± 0.05 V from that of the stack with no layer, for an unknown cause. So the zero of these shifts is unsure by about that much, and those from the blank were mostly more negative than the measured ones. This layer's mean shift is negative from the blank and positive from the stack with no layer, so the calculation doesn't show which way it moves a threshold.", "threshold_shift_of_all_cells_V": {"mean": -0.225, "standard_error": 0.073, "cells": 126, "mean_from_the_stack_with_no_layer": 0.042}, "r2SCAN": {"vacuum_step_hafnia_less_silica_eV": 0.118, "slab_gap_eV": 0.806, "highest_filled_state_shares": {"O": 0.95, "Si": 0.0, "Hf": 0.05, "Ho": 0.0, "U": 0.0}, "lowest_empty_state_shares": {"O": 0.08, "Si": 0.0, "Hf": 0.0, "Ho": 0.0, "U": 0.91}, "threshold_shift_V": -1.711, "largest_force_left_eV_per_angstrom": 0.12, "dopants": {"Ho": {"effective_coordination_number": 5.4, "oxygen_bond_angstrom": 2.259, "share_of_its_oxygens_on_Si": 0.35, "share_of_its_oxygens_on_Hf": 0.54}, "U": {"effective_coordination_number": 4.26, "oxygen_bond_angstrom": 2.007, "share_of_its_oxygens_on_Si": 0.1, "share_of_its_oxygens_on_Hf": 0.5}}, "Si_O_Si_bridges": 44, "oxygens_on_one_Si": 9, "O_O_bonds": 0}, "structure_from_the_learned_potentials": {"cell_angstrom": [10.5, 10.5, 29.0], "elements": "O O O Si O Si O Si O O O Si Si O Si O Si O O Si O O O Si Si O O O Si Si O Si O Si O Si O Si O Si O O Si O Si O O O O Si O O O O O O O O O O Si O Si O Si O O O O O Si O O O O O Hf O Hf Hf Hf Hf O O O O Hf O O Hf O O Hf O O Hf O O Hf O O O Hf O O O O Hf O Hf Hf O O O Hf O Hf O Hf O Hf O O Hf O O O O O O O O O O Hf Hf O Hf O Hf O O Hf O O Ho O O Ho O Ho O O O O O O Ho O Ho Ho O U O O O U", "tags": "00010110010111000001011011011100011010101001101101001010110000110101000111112111221121212222221222112111212122122211121211122221211211212212211211111111111111111111111", "positions_angstrom": [[5.747, 2.725, 7.47], [1.735, 3.892, 5.501], [0.318, 4.396, 7.648], [6.221, 3.112, 9.013], [6.294, 5.914, 7.33], [5.026, 4.074, 11.654], [1.751, 4.013, 9.699], [0.259, 4.372, 6.02], [9.318, 0.576, 5.24], [5.499, 5.066, 15.4], [5.131, 6.697, 5.234], [9.931, 8.707, 11.332], [0.686, 5.05, 9.054], [1.444, 2.102, 11.438], [8.843, 1.992, 5.9], [10.344, 5.91, 5.617], [7.461, 5.685, 8.432], [9.013, 8.357, 5.88], [1.593, 8.544, 7.604], [6.918, 8.017, 10.458], [6.5, 4.325, 5.279], [5.807, 8.897, 9.535], [10.312, 10.312, 11.874], [5.953, 2.95, 5.881], [1.588, 8.101, 9.16], [6.205, 7.89, 11.885], [3.918, 0.04, 8.466], [9.952, 5.109, 10.144], [10.183, 5.639, 11.667], [4.347, 8.968, 8.807], [9.634, 3.344, 5.41], [9.035, 6.769, 6.082], [1.346, 0.962, 8.272], [1.93, 3.641, 11.239], [5.48, 2.607, 12.207], [6.416, 5.857, 5.701], [0.456, 8.873, 9.98], [2.049, 9.017, 6.121], [6.3, 1.726, 9.876], [10.226, 0.905, 8.303], [7.118, 6.557, 9.742], [4.352, 7.884, 7.573], [3.193, 3.701, 6.229], [1.382, 6.497, 9.054], [5.201, 5.974, 14.126], [0.735, 9.336, 5.264], [3.118, 8.422, 9.803], [2.11, 9.042, 12.971], [9.304, 1.963, 7.469], [5.912, 1.195, 11.406], [8.743, 6.346, 7.654], [9.842, 10.011, 7.576], [2.985, 4.51, 15.956], [4.4, 3.028, 5.316], [8.441, 8.614, 10.607], [3.531, 5.275, 6.71], [5.359, 4.095, 10.051], [3.392, 4.198, 11.676], [7.236, 1.981, 5.565], [2.794, 10.474, 6.228], [9.833, 9.723, 5.976], [7.792, 6.409, 5.126], [10.44, 1.365, 11.362], [9.56, 2.135, 12.481], [3.943, 6.858, 6.337], [9.882, 1.306, 9.841], [7.516, 4.09, 8.749], [0.159, 7.17, 11.668], [2.828, 7.73, 5.523], [3.059, 2.506, 7.352], [2.815, 0.906, 7.581], [7.116, 0.499, 12.154], [2.044, 2.69, 20.222], [0.612, 4.48, 17.457], [10.179, 10.325, 19.463], [9.34, 8.574, 13.077], [0.44, 5.523, 23.444], [9.694, 7.918, 15.629], [10.228, 6.03, 16.633], [0.298, 1.651, 19.746], [2.191, 8.187, 22.339], [7.439, 5.524, 23.444], [2.654, 1.224, 15.737], [3.187, 0.226, 19.24], [7.44, 6.776, 21.86], [8.084, 1.439, 17.971], [9.189, 8.187, 22.342], [2.441, 8.666, 15.509], [7.437, 4.052, 22.056], [5.686, 2.936, 22.346], [0.438, 9.302, 22.056], [9.188, 4.376, 23.871], [7.44, 0.271, 23.449], [7.437, 1.525, 21.868], [7.147, 7.83, 17.699], [0.439, 0.27, 23.45], [5.694, 9.624, 23.871], [2.189, 4.374, 23.873], [2.219, 4.912, 14.197], [0.883, 9.092, 17.6], [7.442, 9.304, 22.052], [5.824, 7.804, 20.142], [7.658, 6.98, 19.472], [5.688, 2.703, 20.148], [5.684, 1.568, 23.822], [5.298, 2.166, 15.164], [2.187, 6.816, 23.811], [0.35, 8.378, 19.386], [5.689, 6.819, 23.813], [3.938, 5.523, 23.442], [1.665, 2.995, 16.689], [3.936, 4.05, 22.053], [9.187, 9.622, 23.874], [9.191, 1.566, 23.822], [4.697, 4.318, 17.095], [9.038, 8.144, 20.304], [6.757, 1.41, 16.409], [2.186, 1.564, 23.824], [5.977, 8.724, 16.463], [5.686, 4.378, 23.868], [3.801, 1.946, 19.701], [4.404, 5.548, 18.584], [3.664, 6.37, 13.755], [2.187, 2.933, 22.348], [0.439, 6.775, 21.858], [3.939, 6.776, 21.858], [2.192, 9.621, 23.869], [8.758, 5.341, 15.514], [9.191, 6.817, 23.816], [0.611, 1.608, 17.709], [2.229, 7.95, 20.054], [0.439, 1.523, 21.866], [7.61, 5.031, 19.173], [4.288, 8.205, 17.638], [9.187, 2.935, 22.347], [4.074, 7.283, 19.412], [3.936, 1.524, 21.866], [5.692, 8.187, 22.339], [9.252, 2.793, 20.154], [3.941, 0.271, 23.449], [3.944, 9.303, 22.055], [3.055, 2.956, 13.709], [7.432, 3.065, 19.226], [0.439, 4.05, 22.056], [6.298, 3.166, 17.479], [2.96, 10.034, 17.232], [3.47, 2.836, 17.864], [8.991, 5.398, 12.718], [4.282, 8.745, 12.501], [0.979, 6.293, 14.876], [9.658, 10.437, 17.085], [0.775, 3.521, 14.897], [9.798, 6.936, 18.341], [4.555, 0.31, 11.707], [10.484, 10.433, 14.986], [6.01, 7.387, 14.557], [5.344, 0.04, 17.037], [9.258, 3.592, 14.166], [5.661, 5.167, 12.708], [8.218, 7.02, 14.143], [8.628, 0.269, 13.63], [4.624, 9.999, 14.351], [0.848, 8.597, 14.458], [0.993, 4.673, 12.213], [7.538, 9.957, 15.718], [8.2, 1.96, 15.053], [3.895, 1.288, 14.045]]}, "structure_after_r2SCAN": {"cell_angstrom": [10.5, 10.5, 29.0], "elements": "O O O Si O Si O Si O O O Si Si O Si O Si O O Si O O O Si Si O O O Si Si O Si O Si O Si O Si O Si O O Si O Si O O O O Si O O O O O O O O O O Si O Si O Si O O O O O Si O O O O O Hf O Hf Hf Hf Hf O O O O Hf O O Hf O O Hf O O Hf O O Hf O O O Hf O O O O Hf O Hf Hf O O O Hf O Hf O Hf O Hf O O Hf O O O O O O O O O O Hf Hf O Hf O Hf O O Hf O O Ho O O Ho O Ho O O O O O O Ho O Ho Ho O U O O O U", "tags": "00010110010111000001011011011100011010101001101101001010110000110101000111112111221121212222221222112111212122122211121211122221211211212212211211111111111111111111111", "positions_angstrom": [[5.747, 2.725, 7.47], [1.735, 3.892, 5.501], [0.318, 4.396, 7.648], [6.229, 3.09, 8.996], [6.294, 5.914, 7.33], [4.936, 3.916, 11.582], [1.67, 3.888, 9.655], [0.259, 4.372, 6.02], [9.318, 0.576, 5.24], [5.21, 4.801, 15.245], [5.131, 6.697, 5.234], [9.867, 8.606, 11.27], [0.71, 5.031, 9.04], [1.346, 1.943, 11.364], [8.843, 1.992, 5.9], [10.344, 5.91, 5.617], [7.461, 5.685, 8.432], [9.013, 8.357, 5.88], [1.593, 8.544, 7.604], [6.899, 7.975, 10.445], [6.5, 4.325, 5.279], [5.777, 8.865, 9.554], [10.236, 10.189, 11.811], [5.953, 2.95, 5.881], [1.602, 8.04, 9.139], [6.228, 7.815, 11.894], [3.918, 0.04, 8.466], [9.934, 5.181, 10.051], [10.137, 5.577, 11.613], [4.34, 8.97, 8.798], [9.634, 3.344, 5.41], [9.035, 6.769, 6.082], [1.346, 0.962, 8.272], [1.842, 3.477, 11.181], [5.368, 2.439, 12.112], [6.416, 5.857, 5.701], [0.43, 8.739, 9.948], [2.049, 9.017, 6.121], [6.286, 1.671, 9.798], [10.226, 0.905, 8.303], [7.058, 6.513, 9.741], [4.352, 7.884, 7.573], [3.193, 3.701, 6.229], [1.514, 6.425, 9.031], [4.984, 5.769, 14.013], [0.735, 9.336, 5.264], [3.12, 8.401, 9.806], [2.065, 9.145, 12.914], [9.304, 1.963, 7.469], [5.819, 1.059, 11.273], [8.743, 6.346, 7.654], [9.842, 10.011, 7.576], [2.718, 4.218, 15.808], [4.4, 3.028, 5.316], [8.426, 8.543, 10.46], [3.531, 5.275, 6.71], [5.306, 4.025, 10.0], [3.305, 4.015, 11.609], [7.236, 1.981, 5.565], [2.794, 10.474, 6.228], [9.833, 9.723, 5.976], [7.792, 6.409, 5.126], [10.34, 1.239, 11.323], [9.402, 1.991, 12.378], [3.943, 6.858, 6.337], [9.794, 1.225, 9.81], [7.516, 4.09, 8.749], [0.188, 7.094, 11.712], [2.828, 7.73, 5.523], [3.059, 2.506, 7.352], [2.815, 0.906, 7.581], [7.004, 0.293, 11.972], [1.796, 2.34, 19.889], [0.321, 4.157, 17.213], [9.932, 9.954, 19.129], [9.165, 8.436, 12.906], [0.196, 5.142, 23.113], [9.505, 7.69, 15.378], [9.995, 5.741, 16.366], [0.068, 1.281, 19.448], [1.946, 7.806, 22.008], [7.194, 5.142, 23.113], [2.381, 0.833, 15.47], [2.836, -0.142, 18.99], [7.196, 6.395, 21.529], [7.834, 1.055, 17.69], [8.945, 7.806, 22.011], [2.301, 8.28, 15.267], [7.193, 3.671, 21.725], [5.442, 2.555, 22.015], [0.194, 8.921, 21.725], [8.943, 3.994, 23.54], [7.196, -0.11, 23.119], [7.193, 1.144, 21.537], [6.977, 7.577, 17.468], [0.195, -0.111, 23.119], [5.449, 9.243, 23.54], [1.945, 3.992, 23.542], [2.033, 4.678, 14.071], [0.691, 8.719, 17.3], [7.197, 8.923, 21.722], [5.58, 7.431, 19.837], [7.408, 6.613, 19.223], [5.426, 2.336, 19.82], [5.44, 1.187, 23.491], [4.947, 1.856, 14.954], [1.943, 6.435, 23.48], [0.118, 8.022, 19.114], [5.444, 6.437, 23.483], [3.693, 5.142, 23.111], [1.367, 2.678, 16.46], [3.691, 3.669, 21.723], [8.943, 9.241, 23.543], [8.946, 1.185, 23.491], [4.446, 3.934, 16.895], [8.793, 7.798, 19.982], [6.519, 1.096, 16.147], [1.942, 1.182, 23.494], [5.748, 8.427, 16.286], [5.442, 3.996, 23.537], [3.545, 1.556, 19.422], [4.152, 5.144, 18.385], [3.462, 6.134, 13.571], [1.942, 2.552, 22.018], [0.194, 6.394, 21.528], [3.695, 6.395, 21.527], [1.947, 9.24, 23.538], [8.468, 5.175, 15.263], [8.947, 6.435, 23.485], [0.297, 1.266, 17.39], [1.99, 7.581, 19.753], [0.194, 1.142, 21.536], [7.365, 4.668, 18.872], [4.074, 7.861, 17.407], [8.943, 2.554, 22.016], [3.821, 6.878, 19.189], [3.692, 1.143, 21.536], [5.447, 7.806, 22.008], [9.03, 2.423, 19.83], [3.697, -0.111, 23.118], [3.699, 8.922, 21.724], [2.756, 2.668, 13.554], [7.196, 2.702, 18.963], [0.195, 3.669, 21.726], [6.084, 2.822, 17.206], [2.745, 9.648, 17.018], [3.202, 2.433, 17.569], [8.878, 5.312, 12.559], [4.158, 8.605, 12.237], [0.794, 6.078, 14.69], [9.391, 10.036, 16.876], [0.495, 3.308, 14.676], [9.582, 6.6, 18.061], [4.447, 0.162, 11.487], [10.314, 10.17, 14.809], [5.787, 7.15, 14.459], [5.094, -0.255, 16.811], [8.974, 3.432, 13.991], [5.564, 5.023, 12.611], [7.973, 6.899, 13.927], [8.464, 0.094, 13.489], [4.486, 9.764, 14.094], [0.702, 8.381, 14.274], [0.884, 4.525, 12.099], [7.343, 9.682, 15.443], [7.9, 1.778, 14.789], [3.581, 0.974, 13.826]]}, "notes_on_the_results": {"known_limit": "Where our DFT code holds a lanthanide's 4f shell in the core, it uses pslibrary's PAW files with an added f projector. That projector was set by agreement with VASP, so a repeat in VASP isn't wholly independent. "}, "run_times": ["melt and quench of 2 cells with the learned potential PET-MAD, 64 runs (167 atoms): 2,405 to 5,706 s each on 4 vCPUs (AMD EPYC, Intel Xeon).", "r²SCAN relaxation in our DFT code, 128 runs (167 atoms): 357 to 2,439 s each on 16 vCPUs (AMD EPYC, Intel Xeon).", "HSE06 single point in our DFT code, 4 runs (167 atoms): 671 to 1,507 s each on 16 vCPUs (AMD EPYC, Intel Xeon)."]}